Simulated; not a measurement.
{"formula": "HfIrCu", "space_group": "Cmcm", "property": "plasma frequency and Fermi velocity", "method": {"name": "r²SCAN", "program": "The DFT code and BoltzTraP2 26.3.1", "known_error": "In our tests on 28 metals, its plasma frequencies missed the measured ones by 13% in the median and were mostly too high, most of all in the magnets Fe and FeSn, at 1.7 and 2.6 times the measured."}, "notes": ["BoltzTraP2 interpolated the bands from 2443 irreducible k-points. The sums over the Fermi surface are at 300 K, without spin–orbit coupling. The plasma frequency is Drude's, unscreened. All electrons are taken to have one mean free path λ, which isn't calculated. Correlations that make electrons heavier are left out."], "structure": {"cell": {"a": 4.196, "b": 9.092, "c": 5.051}, "sites": [["Hf", "4c", 0, 0.2877, 0.25], ["Ir", "4c", 0, 0.5996, 0.25], ["Cu", "4a", 0, 0, 0]], "relaxed_in": "r²SCAN", "starting_structure": "a calculated one from the Alexandria database"}, "values": {"plasma_frequency_eV": 4.17, "rms_fermi_velocity_1e5_m_per_s": 4.27, "resistivity_times_mean_free_path_1e-16_ohm_m2": 13.8, "lowest_plasma_frequency_eV": 3.8, "highest_plasma_frequency_eV": 4.56, "resistivity_times_mean_free_path_along_best_axis_1e-16_ohm_m2": 12.3, "resistivity_times_mean_free_path_along_worst_axis_1e-16_ohm_m2": 16.4}, "ground_state": {"method": "r²SCAN", "program": "dft", "energy_above_hull_meV_per_atom": 27, "magnetic_order": "none"}, "notes_on_the_results": {"notes": ["The plasma frequency is 4.56 eV along a, 4.12 along c and 3.80 along b, with a root mean square of 4.17. On their own k-mesh, these sums have 0.59 states per eV and atom at the Fermi level.", "The resistivity times λ is 12.3 × 10⁻¹⁶ Ω m² along a, 13.3 along c and 16.4 along b, with a harmonic mean of 13.8."]}, "run_times": {"this_property": ["r²SCAN single point with band energies, 4 runs (6 atoms, 480 k-points): from 20 s (bands at 144 k-points) to 32 s (bands at 320 k-points) on 4 vCPUs (AMD EPYC), summing to 1.8 min.", "r²SCAN single point with band energies, 4 runs (6 atoms, 480 k-points): from 11 s (bands at 372 k-points) to 17 s (bands at 1,222 k-points) on 16 vCPUs (AMD EPYC), summing to 57 s.", "BoltzTraP2, band interpolation and Boltzmann transport, 4 runs (6 atoms, 5 bands): from 5 s (372 irreducible k-points) to 33 s (2,443 irreducible k-points) on 4 vCPUs (AMD EPYC), summing to 54 s.", "Together these used 26 vCPU-minutes."]}}